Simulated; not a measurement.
{"material": "perovskite SrTiO₃ with 1 In for Ti and 1 interstitial H in 4 formula units, in the lowest arrangement found, stress-free", "wanted": "its permittivity, soft modes and gap, as a capacitor's dielectric", "series": ["perovskite SrTiO₃ with 1 M for Ti and 1 interstitial H in 4 formula units, in the lowest arrangement found, stress-free: M changes", "perovskite SrTiO₃ with n times 1 In for Ti and 1 interstitial H, in the lowest arrangement found, stress-free: the share changes", "perovskite SrTiO₃ with 1 In for Ti in 4 formula units, made neutral, in the lowest arrangement found, stress-free: what makes it neutral changes"], "method": "Plane-wave PAW DFT in VASP 6.6.1 (a patched build, r10), at 0 K and without spin, in a neutral periodic cell, Sr₄Ti₃InHO₁₂. It has a cutoff of 600 eV, mostly the GW potentials, a correction for Pulay stress, and 16 k-points, moved a quarter of a step off Γ. The learned potential PET-MAD relaxed all 6 distinct arrangements of the added and missing atoms. It then searched for distortions from 190 shaken starts, and PBEsol relaxed its lowest 3 minima and went on from the lowest. The arrangements had two searches, of which the second and longer favoured symmetric ones, and replaced the first only if PBEsol put it 3 meV per formula unit lower. Each functional relaxed the atoms and the lattice itself, and went on downhill wherever a vibration at Γ was unstable, alone or with a strain, whose stiffness was taken from the learned potential. So only distortions with this cell's period were tried. Force constants are by central differences: along all 60 directions in PBEsol, and along the soft and polar ones (15 in r²SCAN+rVV10 and 19 in the LDA) in the others, with PBEsol's between the rest. Optical permittivities and Born charges are by perturbation theory, which VASP doesn't have for meta-GGAs. So each permittivity that is labelled r²SCAN+rVV10 has that functional's structure and forces, but PBEsol's optical part and Born charges on that structure. For fields of 1 MV/cm, the atoms are relaxed at fixed strain under the field's forces on their zero-field Born charges, with the symmetry that the field leaves. Gaps are on a finer mesh through Γ. A hybrid's is for the r²SCAN+rVV10 structure, as PBEsol's gap there plus the hybrid's change from it on a coarse mesh. The dielectric-dependent hybrid is PBE0 with its share of exact exchange set to 1 over PBEsol's mean optical permittivity there.", "definitions": "Permittivities are relative and at fixed strain, for one domain with classical ions at 0 K, and have no part from moving walls, hopping defects or carriers. a, b and c are the conventional axes of the ideal perovskite structure, as this cell deforms them. Where it shears them, values along a, b and c are along the three perpendicular directions that lie nearest to them. A mean is a third of the trace. A numerical range is for every force constant being 0.1 eV/Å² stiffer or softer, and a permittivity is given as over a value where a direction that carries a dipole is too flat to resolve. The permittivity between two fields is the change in electric displacement over the change in field, each applied to the relaxed cell. An axis's soft mode is the lowest transverse vibration that gives at least a tenth of the ions' permittivity along it, or else the one that gives most. Where several give about a tenth, a slight change in the forces can change which that is. A negative frequency is an imaginary one. A polar distortion is one that allows a polarisation which the ions on their ideal sites wouldn't, and may be only a dopant's off-centring. Shifts are from the nearest ideal sites, less the anions' mean shift. Their polarisation has no part from the electrons, and includes that of the atoms that move around a dopant or vacancy, which isn't ferroelectricity. Space groups hold within 0.012 Å, and coordinations are Hoppe's effective ones. A cell's framework is the bonds of the cations on Ti's sites, up to 1.3 times each one's mean length. The cell counts as its phase while it keeps most of the ideal framework's bonds, gains few others, and keeps roughly its shape, so it may be tilted, distorted, or rebuilt around a dopant.", "known_errors": ["Against measurements, where the first method is judged by marks that were set beforehand. In these checks alone, a cell with any polar distortion counts as having a 1/ε of 0, since none of the measured crystals is ferroelectric.", "1/ε of titanates and KTaO₃ at room temperature, in r²SCAN+rVV10, PBEsol and the LDA: 5 values are off by a mean 46%, 61% and 32%, or with signs −43%, −61% and −12% (mark 20%). That misses. Scored again afterwards, with each polar cell's own permittivity: 5 values are off by a mean 36%, 42% and 32%, or with signs −33%, −41% and −12%.", "1/ε of rutile, titanates and BaZrO₃ under 50 K, in r²SCAN+rVV10, PBEsol and the LDA: 6 values are off by a mean 32%, 49% and 31%, or with signs −27%, −49% and −2.7% (mark 20%). That misses.", "1/ε between undoped oxides or their axes, in r²SCAN+rVV10, PBEsol and the LDA: 20 changes are off by 23%, 24% and 26% of their mean size (mark 50%); the sign is right in 20, 20 and 20 of 20 (mark 80%). That passes. Scored again afterwards, with each polar cell's own permittivity: 20 changes are off by 24%, 26% and 26% of their mean size; the sign is right in 20, 19 and 20 of 20.", "1/ε with doping or alloying, in rutile, perovskites and MgO, where Al in rutile has only a sign, in r²SCAN+rVV10, PBEsol and the LDA: 7 changes are off by 132%, 122% and 136% of their mean size (mark 50%); the sign is right in 8, 5 and 7 of 10 (mark 80%). That misses. Scored again afterwards, with each polar cell's own permittivity: 7 changes are off by 62%, 72% and 63% of their mean size; the sign is right in 8, 6 and 7 of 10.", "Whether a crystal, alloy or strained film is ferroelectric when cold, in r²SCAN+rVV10, PBEsol and the LDA: it's right in 17, 15 and 17 of 19 (mark 80%). That passes.", "SrTiO₃'s permittivity between ±1 MV/cm at room temperature, from a fit that is probably extrapolated, and which of two directions in rutile a field lowers more, in r²SCAN+rVV10, PBEsol and the LDA: 1 value is off by 39%, 54% and 17%, or with signs 39%, 54% and 17% (mark 30%); the sign is right in 1, 1 and 1 of 1 (mark 100%). That misses.", "Undoped oxides' soft modes at room temperature, in r²SCAN+rVV10, PBEsol and the LDA: 11 values are off by a mean 17%, 27% and 15%, or with signs −14%, −27% and −9% (mark 15%). That misses.", "Undoped oxides' lattice constants at room temperature, in r²SCAN+rVV10, PBEsol and the LDA: 12 values are off by a mean 0.2%, 0.3% and 1.2%, or with signs −0.2%, −0.3% and −1.2% (mark 0.5%). That passes.", "Undoped oxides' optical permittivity, which for the first method is PBEsol's on its structure, in r²SCAN+rVV10, PBEsol and the LDA: 7 values are off by a mean 15%, 16% and 15%, or with signs 15%, 16% and 15% (mark 10%). That misses.", "Undoped oxides' gaps, mostly optical ones, in HSE06, the dielectric-dependent hybrid, r²SCAN+rVV10, PBEsol and the LDA: 18 values are off by a mean 8%, 6%, 29%, 42% and 40%, or with signs −2.6%, 3.0%, −29%, −42% and −40% (mark 10%); 11 changes are off by 38%, 20%, 38%, 48% and 43% of their mean size (mark 50%); the sign is right in 10, 11, 10, 9 and 10 of 11 (mark 80%). That passes.", "Undoped SrTiO₃ is slightly ferroelectric here in r²SCAN+rVV10 and PBEsol, but not in the LDA, so a change that undoes this can raise its permittivity. The real crystal isn't polar even when cold, because of its ions' quantum motion, which is left out here.", "A ferroelectric cell's permittivity is that of one frozen domain. So a dopant or strain that makes it more polar can lower it here, and yet raise it at room temperature, by bringing the Curie point nearer. No such permittivity has a check against measurements.", "A finer k-mesh moved a soft mode's force constant by up to 0.1 eV/Å² in rutile, anatase and SrTiO₃, which is about 3% of a permittivity of 100, and 30% of one of 1,000. Equivalent axes can differ by as much. Four cases were repeated whole on finer meshes, which moved their gaps by under 1%.", "In the first 63 repeats in Quantum ESPRESSO, with other potentials, PBEsol's 1/ε differed by a median 3%. Soft crystals differed more: KTaO₃'s permittivity was about 330 here and 2,500 there, and BaO's 109 and 75.", "A doped cell is one arrangement, and not an average over them. So the arrangement, and the cell's shape, can decide the sign of a change, and of a trend with the share.", "The learned potential slightly favours polar forms. Of the first 135 cells that were searched again from another seed, two ended lower, by 1 and 4 meV per formula unit. "], "doubts": ["Some of these results are doubtful; see the notes after them."], "static_permittivity_along_a_b_c": {"r²SCAN+rVV10": [254, 56.7, 23.0], "LDA": [116, 55.2, 24.3]}, "mean_static_permittivity": {"r²SCAN+rVV10": 111, "LDA": 65.3}, "optical_permittivity_along_a_b_c": {"LDA": [5.12, 5.49, 5.13]}, "soft_mode_along_a_b_c_per_cm": {"r²SCAN+rVV10": [62, 168, 192], "LDA": [88, 100, 272]}, "its_share_of_the_ions'_permittivity": {"r²SCAN+rVV10": [0.75, 0.12, 0.13], "LDA": [0.26, 0.15, 0.34]}, "gap_eV": {"r²SCAN+rVV10": 2.42, "LDA": 1.99, "HSE06": 3.57, "dielectric-dependent hybrid": 3.79}, "dielectric-dependent_hybrid's_share_of_exact_exchange": 0.193, "space_group": {"r²SCAN+rVV10": "P1, with a polar distortion", "PBEsol": "P1, with a polar distortion", "LDA": "P1, with a polar distortion"}, "a_b_c_A": {"r²SCAN+rVV10": [3.948, 3.872, 4.096], "LDA": [3.896, 3.832, 4.049]}, "angles_deg": {"r²SCAN+rVV10": [90.0, 90.2, 90.3], "LDA": [90.0, 90.1, 90.3]}, "volume_per_formula_unit_A3": {"r²SCAN+rVV10": 62.62, "LDA": 60.44}, "mean_polar_shift_of_Ti_along_a_b_c_A": {"r²SCAN+rVV10": [-0.04, 0.008, 0.114], "LDA": [-0.031, 0.006, 0.103]}, "polarisation_of_the_ions'_shifts_by_formal_charges_uC_per_cm2": {"r²SCAN+rVV10": 13.5, "LDA": 12.8}, "mean_angle_at_the_anions_that_join_octahedra_deg": {"r²SCAN+rVV10": 166.0, "LDA": 165.3}, "what_explains_them_in_r²SCAN+rVV10": {"by_element": {"Sr": {"mean_bond_A": 2.708, "shortest_bond_A": 2.51, "coordination": 10.0, "largest_shift_A": 0.3}, "Ti": {"mean_bond_A": 1.936, "shortest_bond_A": 1.836, "coordination": 5.5, "largest_shift_A": 0.22}, "In": {"mean_bond_A": 2.148, "shortest_bond_A": 2.126, "coordination": 6.0, "largest_shift_A": 0.06}, "O": {"largest_shift_A": 0.68}, "H": {"mean_bond_A": 0.998, "shortest_bond_A": 0.998, "coordination": 1.0, "largest_shift_A": 0.59}}, "framework's_bonds": {"ideal": 24, "lost": 0, "new": 0}, "valence_edge": {"over_the_mean_potential_at_the_oxygen_cores_eV": 122.11, "elements'_shares": {"O": 0.97}}, "conduction_edge": {"over_the_mean_potential_at_the_oxygen_cores_eV": 124.53, "elements'_shares": {"Ti": 0.95}}}, "changes": {"from": "perovskite SrTiO₃, stress-free", "1000 over the mean static permittivity": {"r²SCAN+rVV10": 7.5, "LDA": 13.8, "methods_agree_on_the_sign": "yes"}, "the permittivity between fields of ±1 MV/cm along the most polarisable axis": {"r²SCAN+rVV10": -132.0, "LDA": -105.8, "methods_agree_on_the_sign": "yes"}, "the gap, in eV": {"r²SCAN+rVV10": 0.04, "LDA": 0.01, "HSE06": 0.08, "dielectric-dependent hybrid": 0.37, "methods_agree_on_the_sign": "no"}}, "a_further_search": "A search three times as long as the first, from another seed, ended no more than 0.5 meV per formula unit lower in PBEsol.", "r²SCAN+rVV10_structure": {"cell_A": [[3.939, 3.864, -0.007], [3.957, -3.881, -0.005], [0.011, 0.002, -8.192]], "fractional_positions": {"Sr": "0.0006 0.9993 0.4879; 0.0021 0.0010 0.0064; 0.4971 0.4986 0.4673; 0.5003 0.4992 0.0296", "Ti": "0.9775 0.4971 0.7310; 0.9984 0.5008 0.2358; 0.5001 0.0004 0.2513", "In": "0.5029 0.0129 0.7506", "O": "0.9912 0.5039 0.5038; 0.9943 0.5013 0.0118; 0.1664 0.2099 0.7522; 0.4971 0.0021 0.4877; 0.2564 0.2642 0.2538; 0.4981 0.0053 0.0156; 0.3130 0.6726 0.7531; 0.2359 0.7590 0.2520; 0.6712 0.3546 0.7509; 0.8358 0.8111 0.7534; 0.7578 0.2433 0.2529; 0.7357 0.7383 0.2526", "H": "0.4456 0.5476 0.7503"}}, "notes_on_the_results": {"doubts": ["In PBEsol a vibration that carries a dipole is so soft that the static permittivity along a (the most polarisable axis in PBEsol) is uncertain by more than 20%.", "The functionals differ more than twofold on the static permittivity along a (the most polarisable axis in PBEsol).", "In r²SCAN+rVV10, PBEsol and the LDA the cell is polar, so its permittivity may be a frozen ferroelectric's, and far from that at room temperature."]}, "run_times": ["a search with the learned potential PET-MAD, 2 runs (21 atoms): 144 to 181 s each on 16 vCPUs (AMD EPYC, Intel Xeon).", "a search with the learned potential PET-MAD (21 atoms): 202 s on 32 vCPUs (AMD EPYC).", "PBEsol relaxation in VASP, 10 runs (21 atoms): 236 to 517 s each on 16 vCPUs (AMD EPYC, Intel Xeon).", "PBEsol forces on displaced atoms in VASP, 8 runs (21 atoms): 746 to 1,448 s each on 16 vCPUs (AMD EPYC, Intel Xeon).", "r²SCAN+rVV10 relaxation in VASP (21 atoms): 1,301 s on 16 vCPUs (AMD EPYC).", "PBEsol permittivity and Born charges by perturbation theory in VASP, 2 runs (21 atoms): 774 to 775 s each on 16 vCPUs (AMD EPYC).", "r²SCAN+rVV10 forces on displaced atoms in VASP, 7 runs (21 atoms): 678 to 1,124 s each on 16 vCPUs (AMD EPYC, Intel Xeon).", "r²SCAN+rVV10 relaxation under constant forces in VASP, 4 runs (21 atoms): 723 to 2,230 s each on 16 vCPUs (AMD EPYC).", "r²SCAN+rVV10 levels on a fine mesh in VASP (21 atoms): 327 s on 16 vCPUs (AMD EPYC).", "PBEsol relaxation under constant forces in VASP, 2 runs (21 atoms): 330 to 346 s each on 16 vCPUs (Intel Xeon).", "PBEsol levels on a fine mesh in VASP, 2 runs (21 atoms): 216 to 246 s each on 16 vCPUs (AMD EPYC).", "LDA relaxation in VASP (21 atoms): 275 s on 16 vCPUs (AMD EPYC).", "LDA forces on displaced atoms in VASP, 5 runs (21 atoms): 171 to 916 s each on 16 vCPUs (AMD EPYC).", "LDA permittivity and Born charges by perturbation theory in VASP (21 atoms): 1,716 s on 16 vCPUs (AMD EPYC).", "LDA relaxation under constant forces in VASP, 2 runs (21 atoms): 271 to 316 s each on 16 vCPUs (AMD EPYC).", "LDA levels on a fine mesh in VASP (21 atoms): 137 s on 16 vCPUs (AMD EPYC).", "HSE06 single point in VASP (21 atoms): 635 s on 32 vCPUs (AMD EPYC).", "dielectric-dependent hybrid single point in VASP (21 atoms): 387 s on 32 vCPUs (AMD EPYC)."]}